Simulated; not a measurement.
{"formula": "ZrZn2Ge2", "space_group": "Cmcm", "property": "electron–phonon coupling and superconductivity", "method": {"name": "Harmonic phonons and their coupling to the electrons by linear response in r²SCAN, without spin–orbit coupling, and then the isotropic Eliashberg equations, with an assumed μ* of 0.13, the conventional value (arXiv:cond-mat/9604124), which we take at the phonons' root mean square energy", "program": "dft", "known_error": "In our tests on 39 superconductors it gave 0.3 to 5.5 times the measured transition temperature, and typically 1.3 times, on 20 its λ was typically 1.5 times the value inferred from experiment, and a few metals that hardly superconduct, or don't, got transitions of up to 12 K."}, "notes": ["The mesh of phonons stands for a supercell 11 Å wide. The electrons' smearing of 0.4 eV, with which the phonons were calculated, can hide a weak charge-density wave. For the sums over the Fermi surface, the phonons and their coupling were interpolated onto a much denser mesh.", "Our own script gets the gap at 0 K, which is Δ and not 2Δ, from the isotropic transition by Mitrović's fit, the coherence length from that gap, and the penetration depth from λ and the plasma energy, as means over directions for a crystal without defects."], "caution": "Some of these results are doubtful; see the notes after them.", "structure": {"cell": {"a": 3.806, "b": 22.854, "c": 3.809}, "sites": [["Zr", "4c", 0, 0.1548, 0.25], ["Zn", "4c", 0, 0.5426, 0.25], ["Zn", "4c", 0, 0.9585, 0.25], ["Ge", "4c", 0, 0.3782, 0.25], ["Ge", "4c", 0, 0.7499, 0.25]], "relaxed_in": "r²SCAN", "starting_structure": "a calculated one from the Alexandria database"}, "values": {"electron_phonon_coupling_lambda": 0.42, "lambda_by_the_element_that_moves": {"Zr": 0.09, "Zn": 0.16, "Ge": 0.18}, "three_lowest_branches_share_of_lambda_percent": 20, "most_strongly_coupled_share_of_the_zone_that_gives_half_of_lambda_percent": 42, "superconducting_temperature_K": 0.41, "superconducting_temperature_at_other_mu_star_K": {"0.10": 0.88, "0.16": 0.15}, "superconducting_temperature_anisotropic_K": 0.44, "superconducting_temperature_by_mcmillans_formula_K": 0.49, "superconducting_temperature_by_allen_and_dynes_formula_K": 0.5, "superconducting_gap_meV": 0.062, "london_penetration_depth_nm": 63, "coherence_length_nm": 1300, "sommerfeld_coefficient_with_phonon_enhancement_mJ_per_K2_per_mol_of_formula_units": 5.0, "states_of_both_spins_at_fermi_level_per_eV_per_atom": 0.3, "plasma_energy_eV": 3.7, "root_mean_square_fermi_speed_1e6_m_per_s": 0.54, "coupling_weighted_logarithmic_mean_phonon_energy_meV": 15, "coupling_weighted_root_mean_square_phonon_energy_meV": 18, "lambda_times_mean_square_phonon_energy_meV2": 150, "phonon_energy_below_which_half_of_lambda_lies_meV": 17, "highest_phonon_energy_meV": 29}, "ground_state": {"method": "r²SCAN", "program": "dft", "energy_above_hull_meV_per_atom": 28, "magnetic_order": "none"}, "notes_on_the_results": {"notes": ["The anisotropic transition temperature is from equations that let the gap vary over the Fermi surface, and follow the density of states away from the Fermi level. At a quarter of that temperature, the middle 90% of the states at the Fermi level have gaps of 0.042 to 0.079 meV, a spread of 59% of their mean. With a transition under 1 K, that spread is unsure, and isn't among the values.", "With an eighth of the points on the mesh for the Fermi surface, λ comes out within 1%, and the transition within 0.1 K. The full mesh's density of states is within 3% of the converged one. The phonons' own mesh wasn't refined. The phonons were calculated directly at none of the wavevectors that would double the primitive cell, so an instability there could be missed."]}, "run_times": {"this_property": ["r²SCAN single point, 2 runs (10 atoms): 10 s (60 k-points) and 55 s (640 k-points) on 4 vCPUs (Intel Xeon).", "r²SCAN relaxation (10 atoms, 240 k-points, 3 steps): 11 s on 16 vCPUs (Intel Xeon).", "r²SCAN DFPT electron–phonon coupling with its ground state, Boltzmann resistivity and Eliashberg equations (10 atoms, 243 k-points, 9-point q-mesh, 4,608-point fine k- and q-mesh): 78 min on 60 vCPUs (Intel Xeon).", "Together these used 79 vCPU-hours."]}}